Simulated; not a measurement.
{"formula": "SrLa4Se5", "space_group": "C2/m", "property": "optical response and colour of a metal", "method": {"name": "r²SCAN+rVV10", "program": "dft", "known_error": "In our tests on 21 metals, its reflectance near 633 nm missed the measured one by 4 percentage points in the median, but by 19 to 28 in copper, TiN and AuAl₂, and in an earlier test by 38 in VN."}, "notes": ["The spectrum is that of independent particles, without local fields or spin–orbit coupling. The free electrons' damping isn't calculated, but taken as 0.1 eV. The transitions between bands are smeared by 0.1 eV, and their lifetimes, which would smooth peaks and dips, are left out.", "A reflectance is a flat surface's at normal incidence, and the colour is that of its mirror reflection in daylight. They and ε are means over polarisations. The film is free-standing and has that mean ε, and the sunlight is AM1.5G. The sphere is far smaller than the wavelength, and a value for a range is a mean over photon energy. The dip is the lowest clear local minimum from 390 to 750 nm, and its place is only rough.", "r²SCAN+rVV10 misplaces the f levels of La, so the transitions from or to them are unreliable.", "The lowest plasmon is taken as the first energy at which ε₁ rises through zero with an ε₂ under 2, or under 5 if that zero is sharp. The strongest peak of energy loss can lie far higher. Over 8 eV ε₁ often grazes zero, so the plasmon can be many eV wide, and another zero could have counted. Its energy hasn't been tested against measurement."], "caution": "The crystal's structure or ground state is in some doubt; see the notes after the results.", "values": {"unscreened_plasma_energy_of_free_electrons_eV": 3.68, "least_unscreened_plasma_energy_over_polarisations_eV": 2.94, "polarisation_of_plasmon_and_onset": "in the direction in which the crystal conducts best", "lowest_plasmon_eV": 11.36, "interband_onset_eV": null, "reflectance_percent": {"450 nm": 11, "550 nm": 21, "633 nm": 20, "650 nm": 23}, "permittivity_at_633_nm": {"ε1": 0.32, "ε2": 2.5}, "dip_in_reflectance": {"wavelength_nm": 410, "reflectance_percent": 8}, "interband_ε2": {"0.5 eV": 64, "0.75 eV": 16, "1 eV": 6.0, "1.25 eV": 3.1, "1.5 eV": 2.3, "2 eV": 2.5, "3 eV": 1.4, "5 eV": 7.5}, "colour_CIELAB": {"L*": 52, "a*": -8, "b*": 19, "C*": 20}, "sunlight_absorbed_by_an_opaque_piece_percent": 50, "daylight_through_a_10_nm_film_percent": 72, "width_of_hyperbolic_range_eV": 0.0, "absorption_of_a_small_sphere_in_water_um2_per_um3": {"400 to 700 nm": 23, "700 to 1350 nm": 27}, "mean_interband_ε2_from_800_to_2500_nm": 13}, "structure": {"cell": {"a": 14.327, "b": 4.311, "c": 10.581, "beta": 119.48}, "sites": [["Sr", "2a", 0, 0, 0], ["La", "4i", 0.1973, 0, 0.7923], ["La", "4i", 0.4013, 0, 0.5968], ["Se", "2c", 0, 0, 0.5], ["Se", "4i", 0.1979, 0, 0.3], ["Se", "4i", 0.3971, 0, 0.098]], "relaxed_in": "r²SCAN+rVV10", "starting_structure": "a guess, made by putting other elements into a known structure and scaling its cell"}, "ground_state": {"method": "r²SCAN+rVV10", "program": "dft", "energy_above_hull_meV_per_atom": 22, "magnetic_order": "none"}, "notes_on_the_results": {"notes": ["The free electrons' plasma energy is 3.68 eV (4.3 along b, 3.7 at 5° from a and 2.9 nearly perpendicular to the ab plane). The plasmon is given for light polarised in the direction in which the crystal conducts best. That polarisation's ε₁ first rises through zero at 1.90 eV, but with an ε₂ of 2.4 that is too damped to count as a plasmon. With such a loss a zero counts only if its width is under a fifth of its energy, and this one's width is 0.50 eV. The lowest zero that is sharp, or has little loss, is the plasmon at 11.36 eV.", "Up to 8 eV, the mean ε₂ of the transitions between bands has local peaks of 3.5 at 2.2 eV and 8.3 at 5.9 eV. For light polarised in the direction in which the crystal conducts best, the ε₂ of the transitions between bands is already over 1 at 0.3 eV, the lowest energy that is looked at, so no onset is given. But it falls under 1 higher up. Counting only energies below 5 eV, it stays there longest from 3.11 eV, and that stretch ends at 3.42 eV. A clear window, in which it stays under 1 just above the plasmon, is looked for only where the plasmon lies under 5 eV.", "At 633 nm, by axis, ε is −0.18 + 2.7i nearly perpendicular to the ab plane, 0.55 + 2.6i along b and 0.58 + 2.3i at 8° from a. Depending on the polarisation, the reflectance runs from 16 to 24%, a contrast of 8 points.", "Between 0.5 and 5 eV, a small sphere of it in water absorbs with its most prominent peak at 1.63 eV, where its cross-section for each volume is 73 μm² per μm³ and ε is −3.3 + 2.2i for the polarisation that absorbs most. The sphere's plasmon needs ε₁ near −3.5 and a small ε₂.", "From 0.33 eV to 0.51 eV, ε₁ is negative for one polarisation and positive for another, and that is the widest of several such stretches. But to count as hyperbolic it has to be larger in size than ε₂ in both, and no such range is 0.05 eV wide. Within that stretch it comes nearest at 0.40 eV, where ε is −143 + 71i along b and 42 + 67i nearly perpendicular to the ab plane.", "The remaining notes are on the crystal's structure and ground state.", "Another structure of this formula, one from Alexandria in space group I4/mmm, lies 7 meV per atom below the crystal."]}, "run_times": {"this_property": ["r²SCAN+rVV10 single point with independent-particle optics (10 atoms, 216 k-points, 108-point k-mesh for the optics, 200 bands, k·p interpolation between the k-points): 2.6 min on 16 vCPUs (Intel Xeon)."]}}